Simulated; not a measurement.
{"formula": "Ag2SO4", "space_group": "Fddd", "property": "phonon spectrum", "method": {"name": "harmonic phonons by finite displacements in r²SCAN", "program": "The DFT code for the forces and phonopy 4.13 for the dynamical matrices, with our own scripts for the force constants, their interpolation and the sums", "known_error": "In our tests of r²SCAN on insulators without moments, the highest optical frequency at Γ, without any longitudinal shift, was typically 1.3% from the measured one (91 crystals) and the entropy at 298 K 1.2% (62), with nine in ten within about 6 and 4%, but one soft polar mode was 30% too low. Those tests had phonopy's usual interpolation, and not this one, which hasn't been tested against measurement. It's least sure for the softest sound waves, which it can make too stiff or too soft, and so for the displacements, above all in layers, chains or molecules."}, "notes": ["The force constants are from frozen waves at 5 distinct wavevectors, on a superlattice that is at least 11 Å across. One further wave was calculated apart, and the interpolation doesn't use it.", "The LO–TO splitting is from Born charges and ε∞ found by perturbation theory with r²SCAN.", "The optical frequencies at Γ are without the shift of the longitudinal modes.", "The sums over the modes are given whether or not the crystal survives to each temperature, and leave out anharmonicity and thermal expansion.", "An instability between the calculated wavevectors could be missed, as could a weak one to a uniform strain.", "The Debye temperature is that of a Debye spectrum with the same mean frequency, and can lie far from the usual one, which rests on the sound waves.", "Wavevectors q are in the reciprocal axes of the conventional cell. After ≡ comes the shortest equivalent one.", "The remaining notes are on the crystal's structure and ground state.", "r²SCAN puts Cu's and Ag's filled d levels too high, so such a compound's gap is typically 0.8 to 1.5 eV too narrow, and can close."], "caution": "The crystal's structure or ground state is in some doubt; see the notes after the results.", "values": {"has_imaginary_modes": false, "highest_frequency_cm-1": 1122, "optical_frequencies_at_gamma_cm-1": [29, 33, 38, 49, 54, 66, 67, 70, 82, 92, 94, 103, 107, 110, 156, 167, 198, 201, 203, 221, 222, 405, 410, 456, 497, 571, 572, 592, 595, 604, 606, 952, 962, 1034, 1039, 1045, 1047, 1075, 1082], "highest_longitudinal_frequency_at_gamma_cm-1": 1122, "frequencies_at_zone_boundary_cm-1": {"q = (0, 0, 1)": [20, 20, 40, 40, 64, 64, 65, 65, 66, 66, 93, 93, 113, 113, 118, 118, 122, 122, 178, 178, 187, 187, 201, 201, 408, 408, 482, 482, 571, 571, 601, 601, 606, 606, 958, 958, 1037, 1037, 1060, 1060, 1101, 1101], "q = (0, 1, 0)": [28, 28, 40, 40, 57, 57, 60, 60, 66, 66, 75, 75, 82, 82, 118, 118, 143, 143, 193, 193, 209, 209, 220, 220, 409, 409, 473, 473, 571, 571, 600, 600, 607, 607, 957, 957, 1044, 1044, 1058, 1058, 1102, 1102], "q = (1/2, 1/2, 1/2)": [38, 39, 41, 48, 52, 57, 58, 60, 72, 77, 81, 84, 97, 100, 104, 120, 132, 145, 151, 184, 188, 205, 212, 227, 405, 406, 469, 481, 574, 575, 596, 600, 604, 605, 957, 958, 1023, 1045, 1051, 1069, 1078, 1119], "q = (1, 0, 0) ≡ (0, 1, 1)": [48, 48, 50, 50, 61, 61, 68, 68, 74, 74, 88, 88, 96, 96, 111, 111, 125, 125, 151, 151, 198, 198, 227, 227, 410, 410, 477, 477, 571, 571, 593, 593, 614, 614, 958, 958, 1036, 1036, 1046, 1046, 1117, 1117]}, "dispersion_cm-1": {"(ζ, 0, 0)": {"ζ = 0": [0, 0, 0, 33, 38, 39, 49, 54, 66, 67, 70, 82, 92, 94, 103, 107, 156, 160, 167, 201, 201, 203, 221, 222, 405, 410, 456, 497, 572, 579, 592, 595, 604, 606, 952, 962, 1034, 1039, 1045, 1075, 1082, 1115], "ζ = 1/2*": [31, 34, 47, 50, 54, 55, 56, 66, 72, 78, 85, 85, 90, 96, 110, 112, 126, 153, 175, 176, 184, 199, 209, 230, 405, 407, 467, 484, 574, 577, 591, 595, 603, 608, 956, 957, 1025, 1049, 1049, 1078, 1080, 1105], "ζ = 1": [48, 48, 50, 50, 61, 61, 68, 68, 74, 74, 88, 88, 96, 96, 111, 111, 125, 125, 151, 151, 198, 198, 227, 227, 410, 410, 477, 477, 571, 571, 593, 593, 614, 614, 958, 958, 1036, 1036, 1046, 1046, 1117, 1117]}, "(0, ζ, 0)": {"ζ = 0": [0, 0, 0, 29, 33, 38, 49, 54, 66, 67, 70, 82, 94, 103, 107, 110, 135, 156, 167, 198, 201, 221, 222, 225, 405, 410, 456, 497, 571, 572, 595, 604, 606, 608, 952, 962, 1034, 1045, 1047, 1075, 1082, 1122], "ζ = 1/2*": [17, 19, 30, 40, 49, 51, 60, 62, 65, 65, 70, 75, 85, 85, 112, 126, 129, 153, 174, 204, 207, 215, 218, 223, 407, 410, 460, 489, 571, 572, 597, 604, 605, 608, 954, 960, 1038, 1047, 1047, 1074, 1083, 1118], "ζ = 1": [28, 28, 40, 40, 57, 57, 60, 60, 66, 66, 75, 75, 82, 82, 118, 118, 143, 143, 193, 193, 209, 209, 220, 220, 409, 409, 473, 473, 571, 571, 600, 600, 607, 607, 957, 957, 1044, 1044, 1058, 1058, 1102, 1102]}, "(0, 0, ζ)": {"ζ = 0": [0, 0, 0, 29, 33, 38, 49, 54, 66, 67, 70, 85, 92, 94, 103, 107, 110, 156, 167, 198, 203, 221, 222, 242, 405, 410, 456, 497, 571, 572, 592, 604, 606, 606, 952, 962, 1034, 1039, 1047, 1075, 1082, 1119], "ζ = 1/2*": [14, 14, 35, 41, 50, 59, 62, 66, 68, 72, 79, 80, 86, 95, 103, 107, 122, 147, 169, 198, 203, 204, 206, 221, 406, 409, 465, 494, 571, 571, 596, 603, 606, 606, 954, 961, 1033, 1044, 1047, 1071, 1087, 1114], "ζ = 1": [20, 20, 40, 40, 64, 64, 65, 65, 66, 66, 93, 93, 113, 113, 118, 118, 122, 122, 178, 178, 187, 187, 201, 201, 408, 408, 482, 482, 571, 571, 601, 601, 606, 606, 958, 958, 1037, 1037, 1060, 1060, 1101, 1101]}}, "density_of_states": {"bin_width_cm-1": 100, "percent_of_modes": [33, 17, 7, 0, 10, 8, 6, 0, 0, 5, 12, 3]}, "mean_frequency_cm-1": 386, "mean_frequency_by_element_cm-1": {"Ag": 80, "S": 650, "O": 472}, "debye_temperature_of_the_mean_frequency_K": 740, "widest_gap_cm-1": 338, "branch_groups": [{"branches": 24, "range_cm-1": [0, 242], "kinetic_energy_percent": {"Ag": 50, "O": 42}}, {"branches": 2, "range_cm-1": [405, 410], "kinetic_energy_percent": {"O": 100}}, {"branches": 2, "range_cm-1": [456, 497], "kinetic_energy_percent": {"O": 99}}, {"branches": 2, "range_cm-1": [570, 579], "kinetic_energy_percent": {"O": 76, "S": 24}}, {"branches": 4, "range_cm-1": [591, 614], "kinetic_energy_percent": {"O": 79, "S": 21}}, {"branches": 2, "range_cm-1": [952, 962], "kinetic_energy_percent": {"O": 100}}, {"branches": 6, "range_cm-1": [1022, 1122], "kinetic_energy_percent": {"O": 56, "S": 44}}], "zero_point_energy_meV_per_atom": 71.7, "vibrational_free_energy_meV_per_atom": {"50 K": 71, "100 K": 66, "200 K": 48, "298 K": 23, "600 K": -90, "1000 K": -292}, "vibrational_entropy_J_per_K_mol_atoms": {"50 K": 5.4, "100 K": 12.1, "200 K": 21.5, "298 K": 28.3, "600 K": 42.5, "1000 K": 54.3}, "isochoric_heat_capacity_J_per_K_mol_atoms": {"50 K": 7.6, "100 K": 11.7, "200 K": 15.6, "298 K": 18.2, "600 K": 22.2, "1000 K": 23.8}, "isochoric_specific_heat_at_298_K_J_per_g_K": 0.408, "mean_on_site_force_constant_N_per_m": {"Ag": 55, "S": 1114, "O": 324}, "rms_displacement_along_one_axis_at_298_K_Å": {"Ag": 0.154, "S": 0.121, "O": 0.175}, "rms_displacement_along_one_axis_at_0_K_Å": {"Ag": 0.051, "S": 0.047, "O": 0.074}, "rms_displacement_by_axis_at_298_K_Å": {"Ag": {"a": 0.157, "b": 0.168, "c": 0.135}, "S": {"a": 0.122, "b": 0.13, "c": 0.111}, "O": {"a": 0.188, "b": 0.19, "c": 0.143}}}, "measured": ["The measured heat capacity is 18.77 J/(K·mol of atoms), at 298.15 K (quoted by the CRC Handbook of Chemistry and Physics, 2000).", "The measured standard entropy is 28.63 J/(K·mol of atoms), at 298.15 K (quoted by the CRC Handbook of Chemistry and Physics, 2000).", "A measured heat capacity is at constant pressure, and so tends to lie above one at constant volume. It also includes any share of the spins and of the conduction electrons.", "A measured entropy includes any share of the spins and of the conduction electrons, and what expansion adds, which a value at a fixed volume leaves out.", "Measured: heat capacity 131.4 J/(mol K) (298 K).", "Measured: heat capacity 131 J/(mol K), or 18.7 J/(K·mol of atoms) (298 K).", "Measured: heat capacity 131.4 J/(mol K) (298.15 K, evaluated compilation).", "Measured: standard entropy 200 J/(mol K), or 28.57 J/(K·mol of atoms) (298 K).", "Measured: standard entropy 28.6 J/(K·mol of atoms) (orthorhombic, 298 K).", "Measured: standard entropy 200 J/(mol K) (orthorhombic, 298 K)."], "structure": {"origin_choice": 2, "cell": {"a": 5.573, "b": 10.963, "c": 12.541}, "sites": [["Ag", "16f", 0.125, 0.4263, 0.125], ["S", "8a", 0.125, 0.125, 0.125], ["O", "32h", 0.0267, 0.2955, 0.4436]], "relaxed_in": "r²SCAN", "starting_structure": "a measured one from the Crystallography Open Database"}, "ground_state": {"method": "r²SCAN", "program": "dft", "energy_above_hull_meV_per_atom": 0, "magnetic_order": "none"}, "notes_on_the_results": {"notes": ["For the interpolation, each force constant, apart from the dipoles' part, which is summed by Ewald's method, is shared among its pair's periodic images, with weights that fall as the seventh power of their distance, and the shares are then adjusted to meet Born and Huang's conditions of rotational invariance and zero stress. That leaves the modes at the superlattice's own wavevectors as they were calculated.", "Calculated apart, the lowest mode is 15 cm⁻¹ at q = (0, 1/4, 1/4), where the interpolation gives 14.", "The zone's boundary is listed only where a wave doubles the cell. The softest mode there has 85% of its kinetic energy on Ag and 11% on O. Ag moves furthest.", "The dispersion's lines are in the reciprocal axes of the conventional cell, and run from Γ up to the wave that doubles the primitive cell. A point with * is interpolated, which is least sure for the lowest branches, and can make a real mode imaginary, or an imaginary one real. At ζ = 0 the longitudinal modes have their shift for that direction.", "The remaining notes are on the crystal's structure and ground state.", "Its cell's b ends 7% longer than in the measured structure from which it began, which is beyond the usual error."]}, "run_times": {"this_property": ["r²SCAN single point, 63 runs: from 8 s (14 atoms, 128 k-points) to 3.2 min (112 atoms, 18 k-points) on 16 vCPUs, summing to 46 min.", "r²SCAN single point (14 atoms, 144 k-points): 16 s on 4 vCPUs (AMD EPYC).", "r²SCAN DFPT permittivity and Born charges with their ground state (14 atoms, 96 k-points, further k-points of its own for the field's response): 29 s on 16 vCPUs (AMD EPYC).", "phonopy, phonon spectrum and thermal properties from given force constants (14 atoms): 9 s on 4 vCPUs (Intel Xeon).", "phonopy, phonon spectrum and thermal properties from given force constants (14 atoms): 56 s on 1 vCPU (Intel Xeon).", "phonopy, phonon density of states from given force constants (14 atoms): 23 s on 1 vCPU (Intel Xeon).", "phonopy, phonon dispersion from given force constants (14 atoms): 1 s on 1 vCPU (Intel Xeon).", "Together these used 12 vCPU-hours."]}}